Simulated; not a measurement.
{"layers_of": "ZrCp", "formula": "ZrC5H5", "series": "Only the coverage changes.", "abbreviations": {"Cp": "cyclopentadienyl, C5H5"}, "face": "ZrSi₂(021)", "about": "Part of a network of reactions for the thermal atomic layer deposition of ZrSi2 on itself. The slab was cut from the crystal at rev-vdW-DF2's lattice (a = 3.698, b = 14.789, c = 3.674 Å), and is 8.9 Å thick, with its lowest 56% of atoms held and Si outermost. In rev-vdW-DF2 it had the lowest surface energy, by only 2.8%, of 36 endings of 9 low-index faces that aren't polar, each in its smallest cell, at chemical potentials midway between those of the film's equilibria with its two neighbouring solids. In rev-vdW-DF2's tests of this slab with Cl, CO and an adatom, a finer k-mesh than the energies' moved an energy of adsorption by up to 0.02 eV (1.3%), a wider cell (where the site was the same) by 0.03 eV (2.3%), and more held layers by 0.10 eV (7.1%), where the percentages are of those energies' mean size. By rev-vdW-DF2's static energies this ending would take up more Si even at the film's Si-poor limit, so a lone fragment here binds to a face that would probably be partly covered.", "method": "Plane-wave PAW DFT in our DFT code. rev-vdW-DF2 made the structures and vibrations, from starts that learned potentials proposed, and r²SCAN+rVV10, optB88-vdW and RPBE are single points on those structures. optB88-vdW is close kin to rev-vdW-DF2, so their agreement shows little. RPBE has no dispersion, so it binds large fragments too weakly, to the slab and to each other. A star marks what is adsorbed. Energies are electronic, with no zero-point energy unless they say so. PET-MAD ran with D3 dispersion. The slab is Zr18Si36, with its lowest 30 atoms held, in a cell of 0.92 nm² by 30 Å, with a dipole correction. Its k-mesh is 2×2 shifted for structures and 3×3 for energies, which are extrapolated from a Gaussian smearing of 0.2 eV. Each energy had a search for lower electronic states. rev-vdW-DF2's also tested for a magnet, and the other methods have spin only where it found one. Each layer is the lowest that was found with every copy whole and touching the slab, and with no atom of the slab over about 1.8 Å from its site. It has to repeat with the cell, so an order that doesn't fit is missed. Copies may not come within bonding distance, of about 1.25 single bonds, except by metal, Si or B atoms, or as bare P. Nothing here tests a layer against breaking up, or against a compound of the film. The cell holds only a few copies, and some counts can't pack evenly in it. So where the binding jumps, and by how much, depends on the cell as well as on the ligand. ", "known_errors": ["Against 9 binding energies of H, O and small molecules on Ru, Rh and Ir, derived from measurements, the mean absolute error was 0.33 eV (29% of the mean size) in rev-vdW-DF2, 0.49 (43%) in r²SCAN+rVV10, 0.33 (29%) in optB88-vdW and 0.29 (25%) in RPBE. In rev-vdW-DF2, all of them were too strong. RPBE's error is mostly that of NH₃ and two alkanes, which it binds too weakly or not at all. In rev-vdW-DF2, 7 differences between them of over 0.2 eV (0.61 on average) were 25% off, and 100% had the right sign. So rev-vdW-DF2 missed our pass mark (0.2 eV and 25%, with differences under 50% off and 85% right in sign). Trends between faces are barely tested. No measured case had a halogen, a precursor or a large ligand, or was on Mo or a compound.", "Against the 7 densest layers seen in vacuum on Ru and Rh, the mean absolute error was 0.10 of a layer (17% of the mean size) in rev-vdW-DF2, 0.14 (23%) in r²SCAN+rVV10, 0.10 (17%) in optB88-vdW and 0.08 (14%) in RPBE. Ours end where one more molecule binds by under 30 kT, partly at assumed temperatures, and Cl's and Br's were 56% and 31% too dense in rev-vdW-DF2, though slow sticking may limit the measured ones. Against 2 measured falls of binding with coverage on Ru, the mean absolute error was 0.18 eV (41% of the mean size) in rev-vdW-DF2, 0.15 (34%) in r²SCAN+rVV10, 0.18 (40%) in optB88-vdW and 0.07 (16%) in RPBE. So rev-vdW-DF2 met our pass mark (20% in the layers, and 0.2 eV and 50% in the falls). No measured case was of a large ligand, or on Mo or a compound.", "For 42 random fragments and faces, a search twice as long from another seed differed by 0.010 eV a copy on average over 216 counts (4% of their mean change with coverage), and 0.24 at worst, where no atom of the slab had moved by over 0.8 Å. Where one had, it was 0.037 eV a copy on average over 69 counts (11% of their mean change with coverage), and 0.23 at worst.", "In 54 random cases with no spin in the narrower cells, VASP's r²SCAN+rVV10 gave the changes in a copy's mean energy with coverage within 0.011 eV of this program's on average (2.4% of their mean size), and 0.05 eV at worst."], "search": "At each count the learned potential PET-MAD began 80 to 96 relaxations, of ordered and random arrangements and of changes to the lowest. Another learned potential also ranked the lowest, with short anneals. DFT relaxed up to 4 of each count, and a lower one may exist.", "reaction": "Zr(solid) + 5 CH4(g) → Zr(Cp)* + 7.5 H2(g)", "how_to_read": "A further copy's energy is the mean for those added since the row before. Structures have z from the clean slab's highest atom, and leave out H. Distances between copies leave out H.", "clean_face_in_rev-vdW-DF2": {"sides_Å": [[9.95, 0.0], [-3.76, 9.21]], "repeats_of_its_smallest_cell": 3, "work_function_eV": 4.95, "highest_atoms_Å": "Si 7.22 1.83 -2.34; Si -0.66 4.90 -2.34; Si 1.40 7.97 -2.34; Si 4.32 6.01 -1.93; Si -3.57 9.08 -1.93; Si 2.26 2.94 -1.93; Zr 6.62 4.46 -1.29; Zr -1.27 7.53 -1.29; Zr 4.56 1.40 -1.29; Zr -0.40 2.49 -1.06; Zr 1.67 5.56 -1.06; Zr 3.73 8.63 -1.06; Si 3.88 4.08 -0.41; Si 5.93 7.15 -0.41; Si 1.81 1.01 -0.41; Si 7.02 1.96 0.00; Si -0.86 5.03 0.00; Si 1.20 8.10 0.00"}, "layers": [{"copies": 1, "per_nm²": 1.1, "each_further_copy_eV": {"rev-vdW-DF2": 2.74, "r²SCAN+rVV10": 3.21, "optB88-vdW": 2.73, "RPBE": 3.96, "range": "1.23 eV, 39% of their mean size (0.48 eV without RPBE)", "signs": "agree"}, "in_rev-vdW-DF2": {"copies_by_their_bonds": {"Zr to 4 Si and 2 Zr": 1}, "bonds_to_the_slab_Å": {"Zr–Si": "2.65 to 3.17", "Zr–Zr": "3.14"}, "mean_bader_charge_e": 0.92, "work_function_eV": 4.39, "largest_move_of_a_slab_atom_Å": 0.17, "structure_Å": "Zr 5.94 9.37 0.83; C 7.14 9.50 3.01; C 6.42 8.26 3.01; C 5.03 8.56 3.03; C 4.89 9.97 3.04; C 6.18 10.56 3.03"}}, {"copies": 2, "per_nm²": 2.2, "each_further_copy_eV": {"rev-vdW-DF2": 3.15, "r²SCAN+rVV10": 3.69, "optB88-vdW": 3.11, "RPBE": 4.71, "range": "1.60 eV, 44% of their mean size (0.58 eV without RPBE)", "signs": "agree"}, "mean_of_all_copies_eV": {"rev-vdW-DF2": 2.95, "r²SCAN+rVV10": 3.45, "optB88-vdW": 2.92, "RPBE": 4.33}, "in_rev-vdW-DF2": {"copies_by_their_bonds": {"Zr to 4 Si and 2 Zr": 2}, "bonds_to_the_slab_Å": {"Zr–Si": "2.65 to 3.22", "Zr–Zr": "3.10 to 3.20"}, "to_the_nearest_other_copy_Å": "3.35", "mean_bader_charge_e": 0.85, "work_function_eV": 4.11, "largest_move_of_a_slab_atom_Å": 0.27, "structure_Å": "Zr 9.64 0.10 0.91; C 8.93 0.64 3.23; C 8.13 -0.47 2.83; C 8.99 -1.59 2.68; C 10.31 -1.18 2.98; C 10.28 0.20 3.33; Zr 1.81 3.37 0.92; C 1.19 3.43 3.35; C 1.13 4.78 2.93; C 2.44 5.19 2.57; C 3.32 4.09 2.78; C 2.54 3.00 3.27"}}, {"copies": 3, "per_nm²": 3.3, "each_further_copy_eV": {"rev-vdW-DF2": 3.78, "r²SCAN+rVV10": 4.22, "optB88-vdW": 3.72, "RPBE": 5.71, "range": "1.99 eV, 46% of their mean size (0.50 eV without RPBE)", "signs": "agree"}, "mean_of_all_copies_eV": {"rev-vdW-DF2": 3.22, "r²SCAN+rVV10": 3.71, "optB88-vdW": 3.19, "RPBE": 4.79}, "in_rev-vdW-DF2": {"copies_by_their_bonds": {"Zr to 4 Si and 2 Zr": 2, "Zr to 2 Si and 1 Zr": 1}, "bonds_to_the_slab_Å": {"Zr–Si": "2.63 to 3.03", "Zr–Zr": "3.09 to 3.38"}, "to_the_nearest_other_copy_Å": "2.82 to 3.10", "contacts_of_bonding_length_between_copies": {"Zr–Zr": 3, "C–Zr": 1}, "mean_bader_charge_e": 0.71, "work_function_eV": 3.52, "largest_move_of_a_slab_atom_Å": 0.26, "structure_Å": "Zr 2.69 9.42 1.93; C 0.60 10.62 2.58; C 1.66 11.56 2.72; C 2.48 11.15 3.79; C 1.94 9.94 4.32; C 0.77 9.62 3.58; Zr 5.86 9.43 0.88; C 5.80 10.74 3.05; C 5.18 9.45 3.24; C 6.23 8.46 3.13; C 7.43 9.14 2.83; C 7.16 10.54 2.78; Zr 3.65 6.34 0.99; C 2.24 6.60 3.13; C 3.59 6.60 3.57; C 4.15 5.33 3.26; C 3.13 4.55 2.65; C 1.96 5.33 2.55"}}, {"copies": 4, "per_nm²": 4.4, "each_further_copy_eV": {"rev-vdW-DF2": 4.75, "r²SCAN+rVV10": 5.2, "optB88-vdW": 4.69, "RPBE": 7.0, "range": "2.31 eV, 43% of their mean size (0.51 eV without RPBE)", "signs": "agree"}, "mean_of_all_copies_eV": {"rev-vdW-DF2": 3.61, "r²SCAN+rVV10": 4.08, "optB88-vdW": 3.56, "RPBE": 5.34}, "in_rev-vdW-DF2": {"copies_by_their_bonds": {"Zr to 4 Si and 2 Zr": 2, "Zr to 2 Si and 1 Zr": 1, "Zr to 2 Si and 2 Zr": 1}, "bonds_to_the_slab_Å": {"Zr–Si": "2.65 to 3.09", "Zr–Zr": "3.07 to 3.82"}, "to_the_nearest_other_copy_Å": "2.51 to 3.03", "contacts_of_bonding_length_between_copies": {"C–Zr": 2, "Zr–Zr": 4}, "mean_bader_charge_e": 0.63, "work_function_eV": 3.16, "largest_move_of_a_slab_atom_Å": 0.23, "structure_Å": "Zr 2.64 9.42 2.00; C 0.77 10.89 2.62; C 1.90 11.75 2.65; C 2.71 11.38 3.74; C 2.11 10.26 4.38; C 0.89 9.98 3.70; Zr 5.89 9.52 0.88; C 5.87 11.35 2.60; C 5.42 10.15 3.22; C 6.53 9.25 3.26; C 7.63 9.89 2.65; C 7.23 11.20 2.26; Zr 0.36 6.28 1.94; C -1.68 5.16 2.94; C -0.69 4.96 3.93; C -0.35 6.21 4.48; C -1.14 7.20 3.84; C -1.95 6.55 2.87; Zr 3.58 6.45 1.07; C 2.58 6.90 3.45; C 3.99 7.20 3.48; C 4.71 5.98 3.23; C 3.77 4.96 2.99; C 2.44 5.50 3.09"}}], "denser_layers": "With 6 copies DFT's relaxations left no such layer: a copy rose out of contact with the slab (1 start). So the last row is where the search ended, and a real layer may saturate before or after it.", "whether_the_methods_agree_on_further_copies": {"margin_eV": 0.05, "on_each_member's_sign": {"agree": 4, "disagree": 0}, "on_each_pair's_order": {"agree": 6, "disagree": 0}}, "run_times": ["a search for a fragment's layers with the learned potential PET-MAD (120 atoms): 2,070 s on 16 vCPUs (Intel Xeon).", "anneals by molecular dynamics, and relaxations with a learned potential, and not DFT, 5 runs (65 to 120 atoms): 26 to 102 s each on one shared H100.", "relaxations with a learned potential, and not DFT, 5 runs (65 to 120 atoms): 1 to 2 s each on one shared H100.", "rev-vdW-DF2 relaxation of a slab in our DFT code, 14 runs (54 to 120 atoms): 18 to 519 s each on 16 vCPUs (AMD EPYC, Intel Xeon).", "rev-vdW-DF2 single point on a slab in our DFT code, with a search for lower electronic states, 6 runs (54 to 98 atoms): 17 to 396 s each on 16 vCPUs (AMD EPYC, Intel Xeon).", "r²SCAN+rVV10 single point on a slab in our DFT code, with a search for lower electronic states, 5 runs (54 to 98 atoms): 55 to 270 s each on 16 vCPUs (AMD EPYC, Intel Xeon).", "optB88-vdW single point on a slab in our DFT code, with a search for lower electronic states, 5 runs (54 to 98 atoms): 26 to 208 s each on 16 vCPUs (AMD EPYC, Intel Xeon).", "RPBE single point on a slab in our DFT code, with a search for lower electronic states, 5 runs (54 to 98 atoms): 19 to 70 s each on 16 vCPUs (AMD EPYC, Intel Xeon)."]}